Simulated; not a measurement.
{"formula": "Na2LiRhH6", "space_group": "P-3m1", "property": "elastic stiffness", "method": {"name": "r²SCAN, from the stresses under strains of about 1% with the atoms relaxed, at 0 K", "program": "dft", "known_error": "In our tests of r²SCAN on semiconductors and insulators without moments, the bulk modulus was typically 6% from the measured one (167 crystals), and the shear modulus 4%, mostly too high (57)."}, "notes": ["The constants are the independent ones, in Voigt's notation, with x along a and y in the plane of a and b.", "The first three moduli are a polycrystal's, as Hill's means of Reuss's and Voigt's bounds, and they give the sound speeds and the Debye temperature. The hydrostatic bulk modulus is a single crystal's, in the limit of zero pressure. The minimum conductivity is Cahill's estimate of what vibrations alone would carry in the same solid fully disordered, at high temperature, and isn't the crystal's.", "An elastically stable crystal can still have unstable vibrations.", "The remaining notes are on the crystal's structure and ground state.", "The gap in r²SCAN is typically 20 to 30% too narrow, by our tests."], "caution": "Some of these results are doubtful; see the notes after them.", "structure": {"cell": {"a": 5.183, "c": 4.957}, "sites": [["Na", "2d", "1/3", "2/3", 0.354], ["Li", "1a", 0, 0, 0], ["Rh", "1b", 0, 0, 0.5], ["H", "6i", 0.1488, 0.8512, 0.6987]], "relaxed_in": "r²SCAN", "starting_structure": "a calculated one, made by putting other elements into a structure from the Materials Project or the Crystallography Open Database and relaxing it with the learned potential PET-OMat"}, "values": {"bulk_modulus_GPa": 20.9, "shear_modulus_GPa": 14.3, "young_modulus_GPa": 35.0, "poisson_ratio": 0.22, "elastically_stable": true, "elastic_constants_GPa": {"C11": 54.0, "C12": 10.4, "C13": -2.2, "C33": 68.4, "C44": 5.7, "C14": 0.0}, "density_g_per_cm3": 2.33, "hydrostatic_bulk_modulus_GPa": 20.9, "bulk_modulus_bounds_GPa": [20.9, 20.9], "shear_modulus_bounds_GPa": [10.7, 18.0], "universal_anisotropy_index": 3.4, "bulk_over_shear_modulus": 1.46, "young_moduli_along_x_y_z_GPa": [52.0, 52.0, 68.2], "linear_compressibilities_along_x_y_z_per_TPa": [16.1, 16.1, 15.7], "longitudinal_sound_speed_km_per_s": 4.14, "transverse_sound_speed_km_per_s": 2.48, "mean_sound_speed_km_per_s": 2.74, "debye_temperature_K": 362, "minimum_lattice_thermal_conductivity_W_per_m_K": 0.99}, "ground_state": {"method": "r²SCAN", "program": "dft", "energy_above_hull_meV_per_atom": 0, "magnetic_order": "none"}, "notes_on_the_results": {"notes": ["The crystal is so anisotropic that its polycrystal's shear modulus, and what follows from that, is only a rough guide."]}, "run_times": {"this_property": ["r²SCAN relaxation in a fixed cell for the elastic constants, 4 runs (10 atoms, 180 k-points): from 7 s (4 steps) to 10 s (3 steps) on 16 vCPUs (Intel Xeon), summing to 31 s.", "r²SCAN relaxation in a fixed cell for the elastic constants (10 atoms, 180 k-points, 3 steps): 9 s on 4 vCPUs (Intel Xeon).", "Together these used 8.9 vCPU-minutes."]}}